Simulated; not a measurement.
{"material": "amorphous SiO₂/largely crystalline HfO₂ with an oxide layer of 75% Lu and 25% Zr", "family": "dipole layers between amorphous silica and largely crystalline hafnia", "design": {"dopant": "Lu", "codopant": "Zr", "share": 25}, "added_cations_1e14_per_cm2": {"Lu": 5.44, "Zr": 1.81}, "method": "Learned potentials made this structure. NEP89 quenched the two films, and PET-MAD relaxed them, and then, with every mass set to 25 u, melted the middle of the stack at 5000 K, held it at 3200 K for 4.5 ps, cooled it to 1400 K in 9 ps and then to 100 K, and relaxed it. r²SCAN at 500 eV (PAW, Γ point, dipole correction) then relaxed it for up to 12 steps, towards 0.12 eV/Å. Atoms tagged 0 stayed where the potentials put them, and those tagged 2 moved as one body. The undoped stacks' and crystalline oxides' values were calculated beforehand in the DFT code, with the same PAW files. A threshold shift is the vacuum step of a blank, which is the same stack with a layer of HfO₂, less this stack's.", "check_against_measurements": "This method missed its check: for six elements, differences between mean shifts were 0.32 V off, where 0.25 was allowed and predicting no change gives 0.44. That supports a large change's direction, and not its size. The other quantities are unchecked. No measured shift was compared for Lu. No measured shift was compared for Zr.", "limits": "There is no silicon channel, gate metal or fixed charge, and the layer was put at the interface by hand. The potentials have no explicit long-range electrostatics. PET-MAD's energies favour large dipoles more than r²SCAN's do, so it probably exaggerates differences between layers. The slab's free faces can set its gap. The melt's height is fixed by an assumed volume for each oxide, which the added thickness mostly repeats.", "note": "This is one small glass. Its step scatters from glass to glass by 0.6 to 1.2 V, depending on the layer, so only the mean of many is a prediction. A state's shares are as the DFT code divides it among the atoms, and another division would give other shares.", "zero_of_the_shifts": "The blank only adds HfO₂ to HfO₂, which should shift nothing, yet its vacuum step lies 0.26 ± 0.05 V from that of the stack with no layer, for an unknown cause. So the zero of these shifts is unsure by about that much, and those from the blank were mostly more negative than the measured ones. This layer's mean shift is negative from the blank and positive from the stack with no layer, so the calculation doesn't show which way it moves a threshold.", "threshold_shift_of_all_cells_V": {"mean": -0.255, "standard_error": 0.071, "cells": 127, "mean_from_the_stack_with_no_layer": 0.009}, "r2SCAN": {"vacuum_step_hafnia_less_silica_eV": 0.564, "slab_gap_eV": 3.987, "highest_filled_state_shares": {"Si": 0.0, "O": 0.95, "Hf": 0.05, "Zr": 0.0, "Lu": 0.0}, "lowest_empty_state_shares": {"Si": 0.02, "O": 0.33, "Hf": 0.05, "Zr": 0.56, "Lu": 0.04}, "threshold_shift_V": -0.96, "largest_force_left_eV_per_angstrom": 0.084, "dopants": {"Lu": {"effective_coordination_number": 5.58, "oxygen_bond_angstrom": 2.233, "share_of_its_oxygens_on_Si": 0.52, "share_of_its_oxygens_on_Hf": 0.56}, "Zr": {"effective_coordination_number": 5.62, "oxygen_bond_angstrom": 2.092, "share_of_its_oxygens_on_Si": 0.58, "share_of_its_oxygens_on_Hf": 0.42}}, "Si_O_Si_bridges": 40, "oxygens_on_one_Si": 17, "O_O_bonds": 0}, "structure_from_the_learned_potentials": {"cell_angstrom": [10.5, 10.5, 30.0], "elements": "Si O O Si Si Si Si O O Si Si O Si O O O O O O Si O O Si O O O O Si O Si O Si O O O O O O Si O O O Si O Si O Si Si O Si O Si Si O O Si O O O O O O O Si O Si O O O O O O O O O O Hf O O O O O O Hf Hf O Hf Hf Hf Hf O Hf O O Hf Hf Hf O O O O O O Hf Hf O O O O O O O Hf O O Hf O O O O O Hf O Hf O O O O O O O Hf O Hf O Hf Hf O O O Hf O Hf Hf O Zr Lu O Lu O O O Lu O O O O Lu O Lu Lu Zr O O O", "tags": "111001111100101010001101100110101000101010111000011100101001101101110101111211211211111112111211211121221121112122111221211122121221121121112211111111111111111111111", "positions_angstrom": [[1.157, 8.821, 16.499], [4.65, 4.91, 10.447], [1.695, 7.473, 13.348], [3.596, 3.694, 6.596], [5.059, 10.08, 8.416], [7.967, 2.35, 12.144], [8.77, 6.025, 14.865], [9.885, 9.411, 12.403], [5.583, 7.524, 18.43], [2.147, 6.137, 12.543], [6.963, 6.134, 8.183], [6.933, 4.547, 8.474], [8.704, 8.321, 12.871], [4.485, 0.013, 5.205], [3.762, 6.333, 12.475], [4.47, 0.942, 7.72], [2.954, 9.044, 11.958], [0.477, 1.61, 7.863], [4.698, 9.013, 7.268], [1.615, 8.083, 7.055], [0.156, 3.886, 11.353], [10.216, 5.776, 9.334], [4.222, 6.594, 6.549], [0.507, 1.088, 12.115], [7.886, 3.422, 10.88], [10.227, 4.294, 7.205], [6.672, 10.283, 8.582], [2.71, 8.772, 13.592], [2.81, 2.247, 13.516], [5.058, 1.201, 6.202], [7.669, 4.825, 14.744], [3.952, 9.093, 5.804], [10.132, 10.438, 9.744], [4.401, 7.62, 5.268], [2.312, 8.982, 5.845], [0.42, 6.954, 6.982], [6.525, 2.076, 12.824], [8.428, 6.353, 7.481], [4.365, 3.495, 9.682], [5.656, 6.439, 7.291], [8.115, 7.164, 15.86], [4.059, 3.789, 8.143], [4.323, 9.499, 11.296], [3.456, 2.678, 10.756], [7.211, 3.234, 9.411], [4.502, 2.638, 5.752], [7.608, 0.792, 7.683], [0.862, 3.185, 7.68], [8.03, 2.126, 8.555], [6.677, 7.394, 11.031], [4.184, 8.582, 14.318], [0.729, 4.829, 10.198], [9.959, 5.845, 7.721], [2.048, 3.235, 6.58], [8.076, 8.043, 11.424], [10.395, 0.1, 8.116], [6.759, 7.064, 9.477], [1.39, 3.783, 9.106], [3.802, 5.15, 5.947], [4.207, 9.842, 9.742], [4.798, 0.258, 12.205], [8.996, 0.065, 7.254], [1.743, 4.872, 13.506], [4.936, 5.364, 11.982], [0.916, 9.347, 7.856], [9.893, 0.221, 11.302], [5.743, 2.616, 9.761], [5.533, 8.45, 11.445], [6.688, 1.162, 6.367], [1.691, 5.884, 11.003], [2.917, 7.122, 7.463], [6.369, 6.102, 11.957], [3.546, 7.515, 21.11], [0.663, 2.15, 14.927], [9.128, 7.388, 21.038], [6.777, 0.27, 24.795], [7.279, 3.186, 18.829], [6.21, 9.766, 16.163], [8.707, 6.046, 23.154], [1.47, 3.598, 20.027], [3.253, 1.702, 17.729], [9.971, 4.006, 22.413], [7.349, 1.15, 18.068], [5.556, 1.224, 17.084], [10.266, 4.421, 18.667], [2.182, 7.74, 15.829], [3.045, 0.081, 19.145], [7.122, 6.526, 17.632], [0.246, 2.34, 21.256], [5.304, 5.846, 23.664], [9.017, 6.13, 18.366], [5.555, 2.35, 21.874], [5.6, 6.052, 16.296], [3.617, 9.438, 23.622], [5.345, 6.706, 20.25], [10.388, 5.926, 21.898], [7.643, 7.624, 22.448], [5.132, 0.041, 18.715], [0.488, 6.025, 19.802], [7.735, 9.133, 13.908], [6.689, 4.848, 24.638], [3.847, 10.381, 20.905], [0.409, 7.547, 22.918], [5.537, 9.889, 23.604], [2.26, 7.113, 19.436], [6.524, 8.391, 20.781], [7.451, 2.713, 22.705], [6.269, 6.065, 21.907], [8.695, 3.692, 17.462], [3.659, 5.329, 19.858], [2.029, 2.509, 22.539], [0.919, 8.492, 20.28], [2.781, 0.581, 22.367], [6.102, 7.917, 23.774], [3.361, 3.666, 15.997], [9.652, 7.939, 19.161], [2.951, 5.98, 17.61], [6.422, 0.302, 21.987], [4.663, 4.133, 22.641], [8.938, 9.836, 20.122], [3.55, 6.578, 24.166], [2.924, 4.042, 21.524], [1.738, 10.339, 16.82], [6.932, 10.374, 19.907], [8.585, 9.304, 23.066], [9.929, 0.838, 22.51], [4.106, 2.756, 20.434], [8.942, 2.433, 24.744], [1.279, 3.995, 17.454], [1.878, 5.672, 22.132], [4.497, 1.324, 23.191], [2.58, 1.568, 15.677], [2.006, 10.092, 14.225], [8.219, 0.962, 23.625], [3.138, 8.662, 18.478], [10.243, 9.372, 21.812], [8.343, 4.089, 23.839], [9.328, 3.112, 19.891], [1.451, 0.836, 20.468], [6.778, 1.949, 20.298], [2.5, 7.705, 22.922], [1.496, 9.636, 22.67], [3.32, 3.837, 18.263], [4.444, 2.237, 12.42], [6.608, 2.457, 15.727], [8.193, 9.354, 16.137], [4.194, 7.688, 16.72], [8.444, 0.916, 11.484], [8.666, 2.874, 15.473], [0.654, 7.981, 17.809], [9.122, 2.73, 13.256], [6.632, 5.213, 19.202], [1.704, 5.388, 15.81], [4.95, 4.158, 13.072], [5.374, 3.225, 17.894], [10.287, 8.983, 15.593], [9.145, 6.909, 13.511], [5.55, 4.208, 15.269], [8.025, 8.557, 18.022], [10.458, 0.167, 14.237], [5.702, 10.05, 14.12], [0.861, 2.967, 12.966], [8.812, 0.662, 15.52], [10.108, 5.302, 15.423], [4.425, 0.95, 15.266]]}, "structure_after_r2SCAN": {"cell_angstrom": [10.5, 10.5, 30.0], "elements": "Si O O Si Si Si Si O O Si Si O Si O O O O O O Si O O Si O O O O Si O Si O Si O O O O O O Si O O O Si O Si O Si Si O Si O Si Si O O Si O O O O O O O Si O Si O O O O O O O O O O Hf O O O O O O Hf Hf O Hf Hf Hf Hf O Hf O O Hf Hf Hf O O O O O O Hf Hf O O O O O O O Hf O O Hf O O O O O Hf O Hf O O O O O O O Hf O Hf O Hf Hf O O O Hf O Hf Hf O Zr Lu O Lu O O O Lu O O O O Lu O Lu Lu Zr O O O", "tags": "111001111100101010001101100110101000101010111000011100101001101101110101111211211211111112111211211121221121112122111221211122121221121121112211111111111111111111111", "positions_angstrom": [[1.383, 9.044, 16.358], [4.86, 4.926, 10.373], [1.888, 7.354, 13.415], [3.596, 3.694, 6.596], [5.059, 10.08, 8.416], [8.001, 2.296, 12.116], [8.991, 6.091, 14.691], [10.068, 9.461, 12.318], [5.849, 7.728, 18.227], [2.327, 6.147, 12.425], [6.963, 6.134, 8.183], [6.933, 4.547, 8.474], [8.874, 8.373, 12.724], [4.485, 0.013, 5.205], [3.94, 6.311, 12.378], [4.47, 0.942, 7.72], [3.055, 8.871, 12.005], [0.477, 1.61, 7.863], [4.698, 9.013, 7.268], [1.615, 8.083, 7.055], [0.128, 4.046, 11.333], [10.252, 5.83, 9.317], [4.222, 6.594, 6.549], [0.61, 1.193, 11.984], [7.832, 3.399, 10.887], [10.227, 4.294, 7.205], [6.672, 10.283, 8.582], [2.864, 8.726, 13.732], [2.815, 2.337, 13.437], [5.058, 1.201, 6.202], [7.886, 4.902, 14.595], [3.952, 9.093, 5.804], [10.173, 10.421, 9.714], [4.401, 7.62, 5.268], [2.312, 8.982, 5.845], [0.42, 6.954, 6.982], [6.587, 1.87, 12.793], [8.428, 6.353, 7.481], [4.411, 3.519, 9.674], [5.656, 6.439, 7.291], [8.388, 7.242, 15.695], [4.059, 3.789, 8.143], [4.33, 9.468, 11.291], [3.48, 2.809, 10.792], [7.193, 3.222, 9.404], [4.502, 2.638, 5.752], [7.608, 0.792, 7.683], [0.862, 3.185, 7.68], [8.03, 2.126, 8.555], [6.789, 7.503, 10.98], [4.457, 8.687, 14.232], [0.782, 4.898, 10.163], [9.959, 5.845, 7.721], [2.048, 3.235, 6.58], [8.227, 8.126, 11.277], [10.395, 0.1, 8.116], [6.771, 7.122, 9.433], [1.39, 3.783, 9.106], [3.802, 5.15, 5.947], [4.189, 9.763, 9.716], [4.677, 0.318, 12.109], [8.996, 0.065, 7.254], [1.929, 4.848, 13.327], [5.146, 5.375, 11.909], [0.916, 9.347, 7.856], [10.001, 0.27, 11.251], [5.734, 2.561, 9.703], [5.702, 8.605, 11.43], [6.688, 1.162, 6.367], [1.827, 5.933, 10.888], [2.917, 7.122, 7.463], [6.53, 6.201, 11.907], [3.764, 7.771, 20.902], [0.747, 2.286, 14.853], [9.345, 7.638, 20.818], [6.987, 0.52, 24.575], [7.482, 3.413, 18.628], [6.372, 9.934, 15.974], [8.916, 6.296, 22.935], [1.67, 3.842, 19.833], [3.466, 1.93, 17.563], [10.181, 4.256, 22.193], [7.554, 1.364, 17.883], [5.779, 1.38, 16.876], [10.492, 4.642, 18.486], [2.478, 8.101, 15.572], [3.244, 0.298, 18.942], [7.368, 6.675, 17.471], [0.451, 2.584, 21.053], [5.514, 6.096, 23.444], [9.253, 6.334, 18.22], [5.761, 2.608, 21.659], [5.866, 6.23, 16.114], [3.827, 9.688, 23.403], [5.535, 6.99, 20.061], [10.597, 6.176, 21.692], [7.853, 7.874, 22.228], [5.342, 0.251, 18.517], [0.719, 6.26, 19.606], [7.898, 9.173, 13.753], [6.899, 5.098, 24.418], [4.071, 10.646, 20.692], [0.619, 7.797, 22.698], [5.747, 10.139, 23.384], [2.479, 7.328, 19.184], [6.729, 8.648, 20.576], [7.66, 2.963, 22.485], [6.467, 6.32, 21.682], [8.892, 3.94, 17.282], [3.854, 5.595, 19.633], [2.238, 2.759, 22.319], [1.144, 8.751, 20.034], [2.991, 0.831, 22.147], [6.312, 8.167, 23.555], [3.53, 3.861, 15.772], [9.897, 8.163, 18.953], [3.198, 6.214, 17.348], [6.632, 0.552, 21.767], [4.872, 4.383, 22.421], [9.148, 10.067, 19.892], [3.76, 6.828, 23.946], [3.123, 4.3, 21.327], [1.897, 10.569, 16.716], [7.14, 10.614, 19.71], [8.795, 9.554, 22.846], [10.139, 1.088, 22.29], [4.32, 3.059, 20.173], [9.151, 2.683, 24.524], [1.506, 4.218, 17.27], [2.087, 5.922, 21.912], [4.707, 1.574, 22.971], [2.746, 1.813, 15.55], [2.177, 10.167, 14.098], [8.429, 1.212, 23.405], [3.394, 8.878, 18.264], [10.457, 9.617, 21.599], [8.553, 4.339, 23.62], [9.525, 3.331, 19.686], [1.666, 1.084, 20.254], [6.968, 2.195, 20.088], [2.71, 7.955, 22.702], [1.705, 9.886, 22.451], [3.547, 4.063, 18.104], [4.472, 2.272, 12.434], [6.858, 2.543, 15.536], [8.366, 9.444, 15.924], [4.52, 7.914, 16.512], [8.529, 0.903, 11.426], [8.915, 2.964, 15.369], [0.96, 8.075, 17.602], [9.183, 2.737, 13.158], [6.843, 5.395, 19.028], [1.948, 5.549, 15.585], [5.205, 4.155, 12.977], [5.585, 3.469, 17.583], [10.49, 9.12, 15.493], [9.343, 6.961, 13.324], [5.775, 4.322, 15.211], [8.259, 8.718, 17.808], [10.674, 0.273, 14.116], [5.928, 10.243, 13.895], [0.897, 3.076, 12.877], [8.977, 0.737, 15.349], [10.345, 5.361, 15.198], [4.586, 1.197, 15.033]]}, "run_times": ["melt and quench of 2 cells with the learned potential PET-MAD, 64 runs (165 atoms): 2,137 to 4,841 s each on 4 vCPUs (AMD EPYC, Intel Xeon).", "r²SCAN relaxation, 127 runs (165 atoms): 140 to 736 s each on 16 vCPUs (AMD EPYC, Intel Xeon).", "HSE06 single point, 4 runs (165 atoms): 404 to 910 s each on 16 vCPUs (AMD EPYC, Intel Xeon)."]}